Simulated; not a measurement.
{"series": "Permittivity and gap: rutile TiO₂ with n times 1 Nd for Ti and 1 interstitial H, in the lowest arrangement found, stress-free", "what_changes": "the share", "about": "These values are gathered from the members' own records, and the series may have further members that aren't given here. A pair of members is compared in the methods that have both. The methods disagree on it if two put it in opposite orders, each by more than any stated margin, and it's otherwise too close to tell if one is within that margin. Signs are counted likewise. A percentage is null where the mean size is within the margin. Agreement between methods doesn't show that they're right.", "quantities": [{"quantity": "1000 over the mean static permittivity", "methods_and_checks": [{"for": ["n = 0"], "about": "DFT in VASP at 0 K, in small ordered cells, from structures that the learned potential PET-MAD proposed. Each functional has its own relaxations. A ferroelectric cell's permittivity is that of one frozen domain. So a dopant or strain that makes it more polar can lower it here, and yet raise it at room temperature, by bringing the Curie point nearer. No such permittivity has a check against measurements. Of the checks against measurements that bear on such cells, r²SCAN+rVV10 passed 1 and missed 2, as the members' records say. Undoped rutile TiO₂ is much too soft here. Its permittivity in r²SCAN+rVV10 is about 270 along a and 440 along c, against a measured 90 and 167 at room temperature, and 115 and 251 at 4 K (Samara and Peercy). So it probably turns polar too readily with strain or dopants. In PBEsol even the stress-free crystal distorts, by its vibration at (½, ½, ¼), which the real one doesn't."}, {"for": ["n = 1 in 16 formula units, Ti₁₅NdHO₃₂", "n = 1 in 8 formula units, Ti₇NdHO₁₆"], "about": "DFT in VASP at 0 K, in small ordered cells, from structures that the learned potential PET-MAD proposed. Each functional has its own relaxations. A ferroelectric cell's permittivity is that of one frozen domain. So a dopant or strain that makes it more polar can lower it here, and yet raise it at room temperature, by bringing the Curie point nearer. No such permittivity has a check against measurements. Of the checks against measurements that bear on such cells, r²SCAN+rVV10 passed 1 and missed 3, as the members' records say. It missed the check of changes with doping and alloying. A doped cell is one arrangement in one shape of cell, either of which can decide the sign of a change. Undoped rutile TiO₂ is much too soft here. Its permittivity in r²SCAN+rVV10 is about 270 along a and 440 along c, against a measured 90 and 167 at room temperature, and 115 and 251 at 4 K (Samara and Peercy). So it probably turns polar too readily with strain or dopants. In PBEsol even the stress-free crystal distorts, by its vibration at (½, ½, ¼), which the real one doesn't."}], "members": [{"member": "n = 0", "note": "Its own record lists a doubt.", "r²SCAN+rVV10": 3.1, "PBEsol": 2.1, "LDA": 4.1}, {"member": "n = 1 in 16 formula units, Ti₁₅NdHO₃₂", "note": "By formal charges, its ions' shifts give a polarisation in µC/cm² of 11 in r²SCAN+rVV10, 13 in PBEsol and 10.4 in the LDA. Its own record lists a doubt.", "r²SCAN+rVV10": 6.6, "PBEsol": 5.4, "LDA": 6.8}, {"member": "n = 1 in 8 formula units, Ti₇NdHO₁₆", "note": "By formal charges, its ions' shifts give a polarisation in µC/cm² of 23.1 in r²SCAN+rVV10, 24.5 in PBEsol and 21.9 in the LDA. Its own record lists a doubt.", "r²SCAN+rVV10": 21.2, "PBEsol": 22.2, "LDA": 20.3}], "agreement": {"margin": 0.4, "all methods": {"on_each_member's_sign": {"agree": 3, "disagree": 0}, "on_each_pair's_order": {"agree": 3, "disagree": 0}}, "PBEsol against r²SCAN+rVV10": {"on_each_member's_sign": {"agree": 3, "disagree": 0}, "on_each_pair's_order": {"agree": 3, "disagree": 0}, "mean_difference": -0.4, "mean_absolute_difference_as_percent_of_the_mean_size": 10.4, "mean_absolute_difference_in_changes_between_members_as_percent_of_their_mean_size": 12.2}, "LDA against r²SCAN+rVV10": {"on_each_member's_sign": {"agree": 3, "disagree": 0}, "on_each_pair's_order": {"agree": 3, "disagree": 0}, "mean_difference": 0.1, "mean_absolute_difference_as_percent_of_the_mean_size": 6.8, "mean_absolute_difference_in_changes_between_members_as_percent_of_their_mean_size": 10.5}}}, {"quantity": "the permittivity between fields of ±1 MV/cm along the most polarisable axis", "methods_and_checks": [{"for": ["n = 0"], "about": "DFT in VASP at 0 K, in small ordered cells, from structures that the learned potential PET-MAD proposed. Each functional has its own relaxations. Of the checks against measurements that bear on such cells, r²SCAN+rVV10 passed none and missed 1, as the members' records say."}, {"for": ["n = 1 in 16 formula units, Ti₁₅NdHO₃₂", "n = 1 in 8 formula units, Ti₇NdHO₁₆"], "about": "DFT in VASP at 0 K, in small ordered cells, from structures that the learned potential PET-MAD proposed. Each functional has its own relaxations. Of the checks against measurements that bear on such cells, r²SCAN+rVV10 passed none and missed 1, as the members' records say. A doped cell is one arrangement in one shape of cell, either of which can decide the sign of a change."}], "members": [{"member": "n = 0", "note": "Its own record lists a doubt.", "r²SCAN+rVV10": 304.0, "PBEsol": 415.0, "LDA": 272.0}, {"member": "n = 1 in 16 formula units, Ti₁₅NdHO₃₂", "note": "The field switches it in every functional. Its own record lists a doubt.", "r²SCAN+rVV10": 265.0, "PBEsol": 326.0, "LDA": 232.0}, {"member": "n = 1 in 8 formula units, Ti₇NdHO₁₆", "note": "Its own record lists a doubt.", "r²SCAN+rVV10": 56.1, "PBEsol": 55.9, "LDA": 59.6}], "agreement": {"margin": 8.2, "all methods": {"on_each_member's_sign": {"agree": 3, "disagree": 0}, "on_each_pair's_order": {"agree": 3, "disagree": 0}}, "PBEsol against r²SCAN+rVV10": {"on_each_member's_sign": {"agree": 3, "disagree": 0}, "on_each_pair's_order": {"agree": 3, "disagree": 0}, "mean_difference": 57.3, "mean_absolute_difference_as_percent_of_the_mean_size": 27.5, "mean_absolute_difference_in_changes_between_members_as_percent_of_their_mean_size": 44.9}, "LDA against r²SCAN+rVV10": {"on_each_member's_sign": {"agree": 3, "disagree": 0}, "on_each_pair's_order": {"agree": 3, "disagree": 0}, "mean_difference": -20.5, "mean_absolute_difference_as_percent_of_the_mean_size": 11.0, "mean_absolute_difference_in_changes_between_members_as_percent_of_their_mean_size": 14.7}}}, {"quantity": "the gap, in eV", "methods_and_checks": [{"for": ["n = 0"], "about": "DFT in VASP at 0 K, in small ordered cells, from structures that the learned potential PET-MAD proposed. Each functional has its own relaxations, but for the hybrids and any G₀W₀, which are on the r²SCAN+rVV10 structures. Of the checks against measurements that bear on such cells, HSE06 passed 1 and missed none, as the members' records say."}, {"for": ["n = 1 in 16 formula units, Ti₁₅NdHO₃₂", "n = 1 in 8 formula units, Ti₇NdHO₁₆"], "about": "DFT in VASP at 0 K, in small ordered cells, from structures that the learned potential PET-MAD proposed. Each functional has its own relaxations, but for the hybrids and any G₀W₀, which are on the r²SCAN+rVV10 structures. Of the checks against measurements that bear on such cells, HSE06 passed 1 and missed none, as the members' records say. A doped cell is one arrangement in one shape of cell, either of which can decide the sign of a change."}], "members": [{"member": "n = 0", "note": "Its own record lists a doubt.", "r²SCAN+rVV10": 2.21, "PBEsol": 1.87, "LDA": 1.84, "HSE06": 3.4, "dielectric-dependent hybrid": 3.0, "G₀W₀": 3.56}, {"member": "n = 1 in 16 formula units, Ti₁₅NdHO₃₂", "note": "Its own record lists a doubt.", "r²SCAN+rVV10": 2.32, "PBEsol": 1.98, "LDA": 1.94, "HSE06": 3.51, "dielectric-dependent hybrid": 3.21}, {"member": "n = 1 in 8 formula units, Ti₇NdHO₁₆", "note": "Its own record lists a doubt.", "r²SCAN+rVV10": 2.78, "PBEsol": 2.51, "LDA": 2.31, "HSE06": 3.98, "dielectric-dependent hybrid": 3.89}], "agreement": {"margin": 0.02, "all methods": {"on_each_member's_sign": {"agree": 3, "disagree": 0}, "on_each_pair's_order": {"agree": 3, "disagree": 0}}, "PBEsol against r²SCAN+rVV10": {"on_each_member's_sign": {"agree": 3, "disagree": 0}, "on_each_pair's_order": {"agree": 3, "disagree": 0}, "mean_difference": -0.317, "mean_absolute_difference_as_percent_of_the_mean_size": 13.0, "mean_absolute_difference_in_changes_between_members_as_percent_of_their_mean_size": 12.3}, "LDA against r²SCAN+rVV10": {"on_each_member's_sign": {"agree": 3, "disagree": 0}, "on_each_pair's_order": {"agree": 3, "disagree": 0}, "mean_difference": -0.407, "mean_absolute_difference_as_percent_of_the_mean_size": 16.7, "mean_absolute_difference_in_changes_between_members_as_percent_of_their_mean_size": 17.5}, "HSE06 against r²SCAN+rVV10": {"on_each_member's_sign": {"agree": 3, "disagree": 0}, "on_each_pair's_order": {"agree": 3, "disagree": 0}, "mean_difference": 1.19, "mean_absolute_difference_as_percent_of_the_mean_size": 49.0, "mean_absolute_difference_in_changes_between_members_as_percent_of_their_mean_size": 1.8}, "dielectric-dependent hybrid against r²SCAN+rVV10": {"on_each_member's_sign": {"agree": 3, "disagree": 0}, "on_each_pair's_order": {"agree": 3, "disagree": 0}, "mean_difference": 0.93, "mean_absolute_difference_as_percent_of_the_mean_size": 38.2, "mean_absolute_difference_in_changes_between_members_as_percent_of_their_mean_size": 56.1}}}]}